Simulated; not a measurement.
{"step": "Al(CH3)I2* → Al(CH3)I* + I*", "face": "Cu(111)", "about": "Part of a network of reactions for the thermal atomic layer deposition of Cu on itself. The slab was cut from the crystal at rev-vdW-DF2's lattice (a = 3.608 Å), and is 6.2 Å thick, with its lowest 50% of atoms held. In rev-vdW-DF2's tests of this slab with Cl, CO and an adatom, a finer k-mesh than the energies' moved an energy of adsorption by up to 0.02 eV (1.4%), a wider cell (where the site was the same) by 0.03 eV (2.2%), and more held layers by 0.04 eV (3.0%), where the percentages are of those energies' mean size.", "method": "Plane-wave PAW DFT in our DFT code. rev-vdW-DF2 made the structures and vibrations, from starts that learned potentials proposed, and r²SCAN+rVV10, optB88-vdW and RPBE are single points on those structures. optB88-vdW is close kin to rev-vdW-DF2, so their agreement shows little, and RPBE has no dispersion, so it binds large fragments too weakly. A star marks what is adsorbed. Each fragment is alone in its cell on a clean face, where a film that grows is crowded and rough. Energies are electronic, with no zero-point energy unless they say so. The slab is Cu64, with its lowest 32 atoms held, in a cell of 0.90 nm² by 25 Å, with a dipole correction. Its k-mesh is 2×2 shifted for structures and 4×4 shifted for energies, which are extrapolated from a Gaussian smearing of 0.2 eV. Each energy had a search for lower electronic states. rev-vdW-DF2's also tested for a magnet, and the other methods have spin only where it found one. Wavenumbers are with the slab held still, so by the reduced mass the stretch of a bond to one of its atoms is too low, by up to about half where that atom is much the lighter. Reactants and products are each at their lowest found, and apart, from runs that aren't among those timed here. Free molecules and solids were relaxed in rev-vdW-DF2 too, in cells and meshes of their own, and each method has one cutoff for them and the slab. Atoms count as bonded within 1.22 times the sum of their covalent radii plus 0.1 Å, and hollows of different stacking aren't told apart.", "search": "The learned potential PET-MAD began 18 scans and 40 guesses with the bonds half made, and refined the lowest, which it also tried at 24 other places. Another learned potential climbed from 32 copies of the lowest tops. DFT tried 4 of the lowest paths, and a lower one may exist. Moves between sites and conformers are taken to be faster than the step. One calculator jumped between all these structures, which is the likely cause of any warning on its trajectory's energy.", "known_errors": ["Against 15 barriers of small molecules on Ru, Rh, Ir and NiAl, derived from measurements (three are those of functionals that match molecular beams, one of them RPBE), the mean absolute error was 0.41 eV (46% of the mean size) in rev-vdW-DF2, 0.50 (55%) in r²SCAN+rVV10, 0.35 (39%) in optB88-vdW and 0.16 (18%) in RPBE. On average rev-vdW-DF2 put the 7 from the gas 0.56 eV (77%) too low, the 5 splittings on the surface 0.29 eV (31%) too low and the 3 recombinations 0.28 eV (22%) too high. In rev-vdW-DF2, 29 differences between them of over 0.2 eV (0.87 on average) were 58% off, and 86% had the right sign. So rev-vdW-DF2 missed our pass mark (0.2 eV and 25%, with differences under 50% off and 85% right in sign). RPBE met it. Trends between faces are barely tested. No measured case had a halogen, a precursor or a large ligand, or was on Mo or a silicide.", "In all 26 whole reactions that were checked against tabulated enthalpies (of metal halides, carbonyls and RuO₄), all four methods put the way from the gaseous precursor to the film too far uphill, by a mean 1.6 to 1.9 eV a molecule (47% to 57% of the mean size). Their spread doesn't show this error, and how it's shared among the steps is unknown.", "A random 162 steps were searched again on PET-MAD alone, about three times as hard and from another seed. In rev-vdW-DF2 its top was over 0.1 eV lower (about 14% of a typical barrier) in 24, and that much higher in 11. Only 10 of the lower ones were converged saddles that lead to the products, and those were at most 0.5 eV lower.", "As a test of the program alone, VASP made r²SCAN+rVV10 single points on the same structures for 1099 steps of smaller fragments without spin. Its barriers differed from our DFT code's by a mean 0.004 eV (0.6% of their mean size), and by at most 0.03."], "outcome": "The top is a saddle that was converged on DFT's forces, with a negative curvature along its mode. DFT relaxations from its two sides gave the structures before and after it. Those could stop at 0.05 eV/Å, so either may be a shelf and no true minimum.", "top_above_the_reactants_eV": {"rev-vdW-DF2": 0.04, "r²SCAN+rVV10": 0.02, "optB88-vdW": 0.04, "RPBE": 0.05, "range": "0.03 eV, of values near zero (0.02 eV without RPBE)"}, "top_above_the_free_molecule_eV": {"rev-vdW-DF2": -2.2, "r²SCAN+rVV10": -2.73, "optB88-vdW": -2.15, "RPBE": -0.81, "range": "1.92 eV, 97% of their mean size (0.58 eV without RPBE)", "signs": "agree"}, "reaction_energy_eV": {"rev-vdW-DF2": 0.01, "r²SCAN+rVV10": -0.06, "optB88-vdW": 0.03, "RPBE": -0.01, "range": "0.09 eV, of values near zero (0.09 eV without RPBE)", "signs": "too near zero to tell"}, "rates": {"about": "By transition-state theory, at kT/h over the highest in free energy of the top and the two sides, with no tunnelling, diffusion or count of equivalent paths. Where two fragments meet, a constant is per site, and is to be multiplied by both coverages. The adsorbate's atoms vibrate harmonically on a rigid slab, with imaginary modes and those under 50 cm⁻¹ raised to that, which understates the entropy of what is loosely bound.", "°C": [200, 300, 400], "forward": {"rev-vdW-DF2_zero_point_change_to_the_top_eV": -0.01, "rev-vdW-DF2_prefactor_over_the_top_at_300_°C_per_s": "2.7e+12", "log10_rate_constant_per_s": {"rev-vdW-DF2": [12.1, 12.1, 12.2], "r²SCAN+rVV10": [12.3, 12.3, 12.4], "optB88-vdW": [12.0, 12.1, 12.2], "RPBE": [12.0, 12.0, 12.1], "range": [0.3, 0.3, 0.3], "range_without_RPBE": [0.3, 0.2, 0.2]}}, "backward": {"rev-vdW-DF2_zero_point_change_to_the_top_eV": 0.0, "rev-vdW-DF2_prefactor_over_the_top_at_300_°C_per_s": "1.4e+12", "log10_rate_constant_per_s": {"rev-vdW-DF2": [11.8, 11.9, 11.9], "r²SCAN+rVV10": [11.3, 11.5, 11.6], "optB88-vdW": [12.1, 12.1, 12.1], "RPBE": [11.5, 11.6, 11.7], "range": [0.8, 0.6, 0.5], "range_without_RPBE": [0.8, 0.6, 0.5]}}, "from_the_gas": {"about": "Of an ideal gas that is trapped at every collision, and then either leaves or takes this step, on 15 sites a nm².", "collisions_per_site_and_s_at_10_Pa": [4700.0, 4300.0, 3900.0], "log10_chance_per_collision": {"rev-vdW-DF2": [0.0, 0.0, 0.0], "r²SCAN+rVV10": [0.0, 0.0, 0.0], "optB88-vdW": [0.0, 0.0, 0.0], "RPBE": [0.0, 0.0, 0.0], "range": [0.0, 0.0, 0.0], "range_without_RPBE": [0.0, 0.0, 0.0]}}}, "in_rev-vdW-DF2": {"apart": {"Al(CH3)I2*": "Al to 3 Cu; I to 3 Cu (×2)", "Al(CH3)I*": "Al to 3 Cu; I to 3 Cu", "I*": "I to 3 Cu"}, "along_the_path": {"before": {"eV_against_the_top_on_the_structures_mesh": -0.05, "parting_Al1–I6_Å": 2.88, "bonded": "Al to 3 Cu; I to 3 Cu; I to 2 Cu"}, "top": {"eV_against_the_top_on_the_structures_mesh": 0.0, "parting_Al1–I6_Å": 3.85, "bonded": "Al to 4 Cu; I to 3 Cu (×2)"}, "after": {"eV_against_the_top_on_the_structures_mesh": -0.04, "parting_Al1–I6_Å": 4.64, "bonded": "Al to 3 Cu; I to 3 Cu (×2)"}}, "at_the_top": {"bonds_to_the_slab_Å": {"Al1–Cu(s)": [2.38, 2.45, 2.86, 2.9], "I6–Cu(s)": [2.7, 2.7, 2.74], "I7–Cu(s)": [2.78, 2.8, 2.98]}, "own_bonds_Å": {"Al1–C2": 1.96, "C2–H3": 1.1, "C2–H4": 1.1, "C2–H5": 1.1, "Al1–I7": 2.92}, "bader_charge_e": 0.29, "bader_charges_e": {"Al1": 1.66, "C2": -0.73, "H3": 0.01, "H4": 0.01, "H5": 0.01, "I6": -0.29, "I7": -0.39}, "work_function_eV": {"clean": 5.02, "with_it": 4.59}, "d_band_centre_of_the_bonded_atoms_when_clean_eV": -2.44, "largest_move_of_a_slab_atom_Å": 0.15, "wavenumbers_cm-1": "43i 27 37 40 43 72 82 104 105 120 159 220 624 636 655 1161 1389 1392 2935 3016 3024", "structure_Å": "Al1 0.00 0.00 1.98; C2 0.62 -0.03 3.83; H3 0.56 0.98 4.27; H4 0.00 -0.71 4.45; H5 1.66 -0.37 3.87; I6 -0.08 -3.83 2.31; I7 -2.78 0.76 2.44; Cu(s) -0.07 -2.18 0.12; Cu(s) -1.37 -0.05 -0.05; Cu(s) -0.06 2.15 0.04; Cu(s) 1.22 -0.02 -0.06; Cu(s) -1.39 -4.47 0.04; Cu(s) 1.22 -4.45 0.03; Cu(s) -3.94 -0.05 0.04; Cu(s) -2.63 2.18 0.03"}}, "notes": ["No barrier was sought between the gas and its adsorbed state."], "run_times": ["a search for a fragment's poses with the learned potential PET-MAD (71 atoms): 608 s on 16 vCPUs (Intel Xeon).", "a search for a step's saddles with the learned potential PET-MAD (71 atoms): 924 s on 16 vCPUs (Intel Xeon).", "rev-vdW-DF2 search for a saddle and its ends in our DFT code, with the learned potential PET-MAD choosing the steps, 2 runs (71 atoms): 353 to 1,707 s each on 16 vCPUs (AMD EPYC, Intel Xeon).", "rev-vdW-DF2 relaxation of a slab in our DFT code (64 atoms): 33 s on 16 vCPUs (AMD EPYC).", "rev-vdW-DF2 single point on a slab in our DFT code, with a search for lower electronic states, 3 runs (64 to 71 atoms): 22 to 398 s each on 16 vCPUs (AMD EPYC).", "r²SCAN+rVV10 single point on a slab in our DFT code, with a search for lower electronic states, 2 runs (64 to 71 atoms): 210 to 870 s each on 16 vCPUs (AMD EPYC, Intel Xeon).", "optB88-vdW single point on a slab in our DFT code, with a search for lower electronic states, 2 runs (64 to 71 atoms): 49 to 73 s each on 16 vCPUs (AMD EPYC, Intel Xeon).", "RPBE single point on a slab in our DFT code, with a search for lower electronic states, 2 runs (64 to 71 atoms): 50 to 91 s each on 16 vCPUs (AMD EPYC, Intel Xeon).", "searches for saddles and their ends with a learned potential, and not DFT (71 atoms): 18 s on one shared H100.", "rev-vdW-DF2 force constants of an adsorbate by finite differences in our DFT code, 2 runs (71 atoms): 471 to 821 s each on 16 vCPUs (Intel Xeon)."]}